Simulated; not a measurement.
{"formula": "YAgSnTe3", "space_group": "P2_1/m", "property": "Mössbauer parameters", "of": {"nucleus": "119Sn"}, "method": {"name": "r²SCAN+rVV10", "program": "dft", "known_error": "In our tests its isomer shifts missed 27 measured ones by 0.12 mm/s on average, and its splittings were typically a quarter off, and too large for tin(II)."}, "notes": ["The parameters are for atoms at rest. Velocities are for the γ ray of 23.87 keV. The splitting has the sign of eQVzz, for the excited level's tabulated quadrupole moment Q of −132 mb (Stone, IAEA, INDC(NDS)-0833, 2021).", "The isomer shift is against CaSnO₃ or SnO₂, from the density at the nucleus by a straight line that is fitted to the measured shifts of 27 sites. How well it ranks similar crystals hasn't been tested.", "Spin–orbit coupling is left out, which can move the gradients at and beside Sn and Te. In our tests it moved some heavy elements' by next to nothing, and Bi's in Bi₂Se₃ by over half.", "The remaining notes are on the crystal's structure and ground state.", "r²SCAN+rVV10 puts Cu's and Ag's filled d levels too high, so such a compound's gap is typically 0.6 to 1.1 eV too narrow, and can close."], "structure": {"cell": {"a": 8.715, "b": 4.3, "c": 9.898, "beta": 104.08}, "sites": [["Ag", "2e", 0.0811, 0.25, 0.0834], ["Y", "2e", 0.6785, 0.25, 0.6722], ["Sn", "2e", 0.1981, 0.25, 0.7571], ["Te", "2e", 0.0847, 0.25, 0.3668], ["Te", "2e", 0.578, 0.25, 0.3481], ["Te", "2e", 0.7332, 0.25, 0.9905]], "relaxed_in": "r²SCAN+rVV10", "starting_structure": "a calculated one from the Alexandria database"}, "values": {"sites": {"Sn": {"isomer_shift_mm_per_s": 3.78, "quadrupole_splitting_mm_per_s": 0.46, "Vzz_1e21_V_per_m2": -5.4, "asymmetry": 0.45, "Vzz_axis": "along b"}}}, "ground_state": {"method": "r²SCAN+rVV10", "program": "dft", "energy_above_hull_meV_per_atom": 48, "magnetic_order": "none"}, "notes_on_the_results": {"notes": ["By Löwdin's projections, Sn's valence shell holds 1.94 s and 1.76 p electrons, of which the p orbital along the axis of Vzz holds 0.62 electrons, and the two across it 0.57 each on average. These counts move charge from anions to cations, so they compare only between sites with like neighbours, and to about 0.03 electron. In our tests an imbalance of under 0.2 electron followed the gradient poorly. In a few test crystals an s electron was worth about +3.6 mm/s of shift, and a p electron −0.4."]}, "run_times": {"this_property": ["r²SCAN+rVV10 single point with electric field gradients (12 atoms, 120 k-points): 13 s on 16 vCPUs (AMD EPYC).", "r²SCAN+rVV10 single point (12 atoms, 120 k-points): 10 s on 16 vCPUs (AMD EPYC).", "Together these used 6.1 vCPU-minutes."]}}